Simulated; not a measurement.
{"material": "amorphous La₄₉Si₂₃Zr₁₆Sc₁₂ oxide", "nominal_atomic_percent": {"La": 18.18, "O": 62.89, "Sc": 4.45, "Si": 8.53, "Zr": 5.94}, "how_its_cells_were_made": "The learned potential PET-MAD-S 1.6 cooled 6 melts of about 100 atoms (starting temperature 3500 to 4400 K) at 77 to 98 K/ps, with its pressure corrected to DFT's, to 45% of their starting temperature, and then to 300 K in a few ps. VASP, in r²SCAN+rVV10 without spin, then relaxed each glass's atoms and volume at 0 K. Springs kept the hot anions from pairing. So fast a quench leaves more disorder than a real glass has, and the composition may really crystallise or unmix.", "cell": "Number 2 of 6. One cell's values scatter about the glass's.", "atoms_in_the_cell": {"La": 19, "O": 64, "Sc": 5, "Si": 8, "Zr": 6}, "structure": {"method": "A learned potential's quench, last relaxed in r²SCAN+rVV10 by our DFT code.", "cubic_cell_side_angstrom": 11.395, "positions_angstrom": {"La": [[6.1, 8.22, 6.82], [2.36, 7.02, 1.28], [5.93, 7.27, 2.38], [11.16, 1.26, 2.41], [8.82, 10.18, 8.44], [0.61, 1.11, 9.02], [4.1, 10.59, 10.8], [8.73, 2.59, 4.94], [8.09, 4.45, 0.36], [4.58, 4.27, 11.34], [8.2, 9.9, 4.18], [8.77, 6.29, 4.91], [0.34, 4.47, 6.33], [3.12, 6.38, 7.95], [9.86, 7.48, 0.9], [5.44, 1.22, 2.38], [0.5, 4.87, 10.29], [6.62, 4.33, 7.49], [2.54, 1.67, 5.22]], "O": [[10.2, 8.23, 3.55], [7.58, 9.12, 2.02], [6.38, 2.5, 0.14], [4.24, 4.24, 6.83], [2.29, 3.68, 0.55], [6.28, 11.2, 0.85], [9.52, 0.15, 1.38], [1.0, 8.75, 5.28], [4.73, 3.45, 3.88], [10.48, 4.56, 4.18], [7.95, 3.06, 9.6], [10.11, 3.37, 1.81], [5.41, 2.58, 9.09], [1.46, 8.31, 2.93], [1.95, 6.27, 5.73], [2.02, 8.55, 7.94], [8.42, 9.87, 11.1], [7.12, 10.4, 6.82], [2.72, 1.95, 9.96], [2.68, 8.94, 11.35], [7.56, 6.79, 0.48], [5.96, 10.85, 4.08], [7.12, 7.86, 4.57], [2.09, 10.68, 9.38], [10.89, 3.15, 9.09], [7.66, 6.32, 7.13], [9.29, 3.93, 6.79], [6.36, 5.16, 9.96], [0.76, 6.0, 8.24], [4.75, 10.37, 8.49], [0.19, 1.73, 4.78], [6.92, 4.65, 4.8], [1.73, 2.75, 7.38], [6.99, 0.59, 9.41], [4.99, 7.44, 8.72], [0.11, 5.67, 1.73], [4.63, 6.52, 0.36], [5.89, 8.93, 11.38], [9.03, 5.68, 2.38], [10.11, 9.58, 6.36], [9.25, 0.47, 4.58], [0.08, 10.55, 3.72], [3.64, 1.36, 0.87], [0.96, 1.33, 0.36], [1.38, 11.38, 6.72], [4.38, 6.88, 5.83], [3.56, 0.16, 3.67], [10.05, 0.17, 10.05], [3.6, 6.32, 3.32], [10.09, 0.87, 7.35], [7.15, 2.64, 3.17], [9.61, 5.77, 10.3], [3.15, 4.57, 9.43], [2.09, 3.83, 4.75], [3.99, 1.08, 7.1], [10.59, 8.44, 8.78], [7.75, 8.05, 9.06], [10.98, 9.62, 0.16], [10.26, 6.61, 6.63], [7.27, 2.09, 6.87], [6.16, 4.83, 2.13], [3.89, 9.72, 5.64], [4.27, 8.92, 3.26], [0.72, 7.14, 10.98]], "Sc": [[9.24, 2.52, 8.18], [9.2, 6.74, 8.55], [1.04, 8.93, 10.19], [6.01, 0.54, 7.54], [2.91, 7.87, 4.64]], "Si": [[6.24, 3.96, 3.5], [7.08, 9.83, 0.66], [6.7, 2.07, 10.0], [0.25, 8.94, 3.8], [9.82, 10.75, 0.03], [10.42, 4.79, 2.56], [4.44, 10.27, 4.16], [2.36, 2.09, 0.18]], "Zr": [[10.96, 11.36, 5.71], [0.19, 8.0, 7.05], [3.0, 10.36, 7.55], [3.61, 5.04, 4.89], [3.48, 2.9, 8.26], [6.23, 7.15, 10.29]]}}, "density": {"method": "The volume that VASP's r²SCAN+rVV10 gave after the learned potential's quench.", "known_error": "It was 4% from the measured density (root mean square) in 45 oxide glasses and dense films.", "g_per_cm3": 5.23}, "thermal_conductivity": {"method": "Calculated by the harmonic theory of Allen and Feldman, in r²SCAN+rVV10 without spin, by our plane-wave PAW DFT code. That relaxed the cell's atoms again at its volume, to 0.003 eV/Å, and found its force constants by perturbation theory, at 500 eV and Γ. They were interpolated to 4×4×4 wavevectors, with the long-ranged forces of the Born charges. A mode's diffusivity sums its couplings to the others by the heat flux, and we gave that sum's delta function a Gaussian's standard deviation of 0.99 meV, which is four spacings of the lower half of the modes. The modes have Bose–Einstein statistics, and the structure is frozen at every temperature. Anharmonicity, the long free paths of sound waves, any electrons' heat and a film's interfaces are left out.", "known_error": "It usually reads low, and it failed its check on films. For about 55 bulk oxide glasses at room temperature, it gave a median 0.8 of the measured value, and 0.65 to 1.1 for eight in ten. About a quarter of those were measured as diffusivities, which we multiplied by our own heat capacities. For 19 oxide and nitride films the median was 0.8 too, but that range was 0.5 to 1.6, and it predicted the changes between one laboratory's films no better than assuming none. In–Zn and In–Ga–Zn oxides read 0.45 to 0.75, and no oxide of Hf or Zr could be checked. Other temperatures are nearly unchecked, and the cold values can be much lower still, as Si₃N₄'s was at 100 K.", "cautions": ["Some of these results are doubtful; see the notes after them."], "at_300_k_w_per_m_k": 0.696, "along_x_y_and_z_at_300_k_w_per_m_k": [0.706, 0.751, 0.631], "by_temperature_w_per_m_k": {"100 K": 0.382, "150 K": 0.508, "200 K": 0.595, "250 K": 0.654, "300 K": 0.696, "400 K": 0.747, "500 K": 0.775, "600 K": 0.792}, "notes_on_the_results": {"cautions": ["In this cell, some interpolated modes away from Γ are imaginary, and are left out."]}}, "dielectric_response": {"method": "Perturbation theory in r²SCAN+rVV10 by our DFT code, on a shifted 2×2×2 mesh, with the ions' part from the harmonic modes at Γ. One soft mode can dominate that part in a cell.", "known_error": "These weren't themselves checked against measurements. In 356 oxide cells both constants were a median 2% above those of a method in VASP, whose static constant erred by about 25% against measured oxides. That one was 1.6 to 1.8 times too high for five of nine films with much La or Zr, and only 0.4 to 0.6 of the four highest measured constants, those of Nb₂O₅, SrTa₂O₆, LaLuO₃ and a bismuth borate.", "electronic_dielectric_constant": 3.87, "static_dielectric_constant": 22.0, "mean_born_charges_e": {"La": 4.1, "O": -2.36, "Sc": 3.55, "Si": 3.27, "Zr": 4.89}}, "run_times": ["r²SCAN+rVV10 relaxation, perturbation theory with a field and Allen–Feldman sums in our DFT code (102 atoms): 625 s on 16 vCPUs (AMD EPYC)."]}